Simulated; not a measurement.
{"formula": "Y2Ni3AuGe4", "space_group": "P-4m2", "property": "Mössbauer parameters", "of": {"nucleus": "197Au"}, "method": {"name": "r²SCAN", "program": "dft", "known_error": "Those of linear gold(I) were 11 to 38% too small, and those of square-planar gold(III) up to 1.9 mm/s off, most of all where the measured one is near zero."}, "notes": ["Spin–orbit coupling is left out, which can move the gradients at and beside Au. In our tests it moved some heavy elements' by next to nothing, and Bi's in Bi₂Se₃ by over half.", "The line was fitted to shifts from −1.47 to +2.45 mm/s, so one outside that range may be further off."], "structure": {"cell": {"a": 4.116, "c": 9.805}, "sites": [["Y", "2g", 0, 0.5, 0.2576], ["Ni", "1a", 0, 0, 0], ["Ni", "2g", 0, 0.5, 0.6167], ["Au", "1b", 0.5, 0.5, 0], ["Ge", "1c", 0.5, 0.5, 0.5], ["Ge", "1d", 0, 0, 0.5], ["Ge", "2g", 0, 0.5, 0.8511]], "relaxed_in": "r²SCAN", "starting_structure": "a calculated one from the Alexandria database"}, "values": {"sites": {"Au": {"isomer_shift_mm_per_s": null, "quadrupole_splitting_mm_per_s": -0.34, "Vzz_1e21_V_per_m2": -3.18, "asymmetry": 0, "Vzz_axis": "along c"}}}, "ground_state": {"method": "r²SCAN", "program": "dft", "energy_above_hull_meV_per_atom": 19, "magnetic_order": "none"}, "notes_on_the_results": {"notes": ["The parameters are for atoms at rest. Velocities are for the γ ray of 77.3 keV. The splitting has the sign of eQVzz, for the ground level's tabulated quadrupole moment Q of +547 mb (Stone, IAEA, INDC(NDS)-0833, 2021).", "At Au the isomer shift comes out as +2.76 mm/s.", "By Löwdin's projections in the DFT code, Au's d orbitals hold 9.54 electrons, and dxy + dx²−y² − (dxz + dyz)/2 − dz² is +0.03, with z along the axis of Vzz. These counts move charge from anions to cations, so they compare only between sites with like neighbours, and to about 0.03 electron. A positive imbalance makes Vzz more positive, but uneven p orbitals, which aren't counted, often outweigh it.", "The isomer shift is against a source in Pt, from the density at the nucleus by a straight line that is fitted to the measured shifts of 12 sites. It misses those by nearly a fifth of their range, so the shift isn't given as a value."]}, "run_times": {"this_property": ["r²SCAN single point with electric field gradients (10 atoms, 2,352 k-points): 3.4 min on 4 vCPUs (Intel Xeon).", "r²SCAN single point with electric field gradients on a coarser k-mesh as a check (10 atoms, 1,152 k-points): 58 s on 4 vCPUs (Intel Xeon).", "r²SCAN single point (10 atoms, 576 k-points): 57 s on 4 vCPUs (AMD EPYC).", "Together these used 21 vCPU-minutes."]}}